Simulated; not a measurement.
{"formula": "AgPtRhO4", "space_group": "Imma", "property": "band gap under pressure", "method": {"name": "r²SCAN, from cells of slightly less and more volume with the shape and atoms relaxed, at 0 K", "program": "dft", "known_error": "In our tests of r²SCAN on nine mostly stiff crystals without moments, the gap's dE/d ln V was on average 1.0 eV from the measured one and its dE/dP 7 meV per GPa, though a soft crystal's error per GPa can be many times that."}, "notes": ["The slopes leave out spin–orbit coupling, which can change them.", "The remaining notes are on the crystal's structure and ground state.", "r²SCAN puts Cu's and Ag's filled d levels too high, so such a compound's gap is typically 0.8 to 1.5 eV too narrow, and can close."], "structure": {"cell": {"a": 6.247, "b": 6.327, "c": 8.885}, "sites": [["Ag", "4e", 0, 0.25, 0.6314], ["Pt", "4a", 0, 0, 0], ["Rh", "4c", 0.25, 0.25, 0.25], ["O", "8h", 0, 0.0425, 0.2275], ["O", "8i", 0.2063, 0.25, 0.02]], "relaxed_in": "r²SCAN", "starting_structure": "a calculated one from the Alexandria database"}, "values": {"gap_slope_with_pressure_meV_per_GPa": 9.1, "gap_slope_with_log_volume_eV": -1.52, "least_direct_gap_slope_with_log_volume_eV": -1.52, "hydrostatic_bulk_modulus_GPa": 167}, "ground_state": {"method": "r²SCAN", "program": "dft", "energy_above_hull_meV_per_atom": 41, "band_gap_eV": 0.99, "band_gap_with_spin_orbit_eV": 1.04, "magnetic_order": "none"}, "notes_on_the_results": {"notes": ["With 2% less and more volume (steps of 0.02 in ln V), and the shape and atoms relaxed, the pressure changes by +3.50 and −3.17 GPa, which is a bulk modulus of 167 GPa. Each 1% of volume changes a by 0.39%, b by 0.28% and c by 0.33%.", "The r²SCAN gap changes by +31 meV when squeezed and by −29 meV when stretched, so dE/d ln V is −1.52 eV and dE/dP is 9.1 meV per GPa.", "The least direct gap changes by +31 meV when squeezed and by −29 meV when stretched, so its dE/d ln V is −1.52 eV and its dE/dP is 9.1 meV per GPa."]}, "run_times": {"this_property": ["r²SCAN relaxation in a fixed cell, 6 runs (14 atoms, 6×6×6 k-mesh): from 7 s (2 steps) to 12 s (4 steps) on 16 vCPUs, summing to 54 s.", "r²SCAN single point with band energies, 3 runs (14 atoms, bands at 58 k-points): from 10 s (4×4×4 k-mesh) to 11 s (5×5×5 k-mesh) on 4 vCPUs (AMD EPYC), summing to 31 s.", "Together these used 16 vCPU-minutes."]}}